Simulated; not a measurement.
{"series": "Selective deposition: each precursor, with no inhibitor, on two surfaces. The first is Si(100)-(2×1), with one NH₂ and one H on each dimer, and every NH₂ on the same side of the row, and the second is amorphous SiO₂ with 4.1 OH per nm²", "what_changes": "the precursor", "about": "These values are gathered from the members' own records, and the series may have further members that aren't given here. A pair of members is compared in the methods that have both. The methods disagree on it if two put it in opposite orders, each by more than any stated margin, and it's otherwise too close to tell if one is within that margin. Signs are counted likewise. A percentage is null where the mean size is within the margin. Agreement between methods doesn't show that they're right.", "quantities": [{"quantity": "log₁₀ of the precursor's uptake on the first surface over that on the second, at 250 °C", "methods_and_checks": ["Plane-wave PAW DFT, on periodic slabs. Learned potentials quenched any glass and proposed the poses and paths, and r²SCAN+rVV10 refined the lowest, so it gives the structures, bond lengths and charges. The other functionals' energies are single points on those structures, with hybrids only where the slab has a gap. A lower pose or path may exist, and only a few sorts of first reaction were searched. Rates are by transition-state theory, with the precursor at 10 Pa, and some vibrations only estimated. They can't exceed the collisions, so methods that reach that limit agree whatever their barriers. The precursor's uptake is how often an empty site gains it for at least a second. Where the bound molecule stays that long, every collision is assumed to count, less any that a calculated saddle before that state turns back. Otherwise it's the collisions times the chance of its likeliest reaction that leaves its central atom there. It has a range where a product can fall back or carry that atom off, or where the whole molecule, if it ignored its neighbours, would fill most sites but leaves within a second, as the further step that uses that state up takes a second or no time. Where r²SCAN+rVV10 has a by-product leave within that second, its calculated exit is the further step, and gives no range. A method that gives a member such a range has no value for it, so the tallies leave it out, and can overstate the agreement. An H that splits off on a metal is assumed not to return. rev-vdW-DF2 and optB88-vdW are close kin, so their agreement shows little. A star marks what is bound to the surface, and ·H a molecule or ligand that has taken up a hydrogen. This method's transition states missed our check against measurements: r²SCAN+rVV10 put 18 of 19, mostly of small molecules on silicon and metals, lower against the gas than experiments do, and was off by 0.38 eV on average (76% of their mean size, or 3.7 decades in a rate at 250 °C), and rev-vdW-DF2 by 0.30 eV (59%). A second check judged r²SCAN+rVV10's mean errors by pass marks that we fixed beforehand. Its measurements are mostly of small molecules, and its desorptions mostly of weakly bound ones, near 200 K. The 55 free-energy barriers to desorption from metals were 22% off, mostly too high, which passes, but is no better than guessing one value for all (rev-vdW-DF2 was 30% off, mostly too low, and misses). Without Au and Ag r²SCAN+rVV10's error is 32%, which would miss. The 31 on bare oxides and graphite were 18% off, which passes (rev-vdW-DF2 was 29% off, and misses). The 20 prefactors of desorption were 1.5 decades off, mostly too high, which only just passes, but is no better than guessing one value for all. The 16 free-energy barriers to a first reaction on metals were 26% off, mostly too low, which misses (rev-vdW-DF2 was 26% off, mostly too low, and misses). The 14 free-energy barriers to a layer's decomposition on metals were 51% off, mostly too high, which misses, and is no better than guessing one value for all (rev-vdW-DF2 was 50% off, and misses). The worst was four times too high, in a perfect layer that left its fragments no free site, and 3 more layers gave no value. The 10 chances that a precursor reacts at a collision were 4.2 decades off, too high in 8, which misses, and is no better than guessing one value for all (rev-vdW-DF2 was 4.0 decades off, too high in 8, and misses). About half of those references are our estimates from the dose that saturates a face, whereas the calculation is for its best site. The 12 chances that H₂ or CH₄ reacts at a collision with a metal were 1.6 decades off, too high in 12, which passes (rev-vdW-DF2 was 1.0 decades off, too high in 10, and passes). The 43 full layers' densities were 27% off, which misses. On metals the outcome was right for 42 of 43 molecules that react on heating, and 18 of 27 that leave whole, which misses. Another 5 of its slowest cases hadn't ended. No rate was checked for a precursor of Mo, Ru or Hf, on a native oxide, or for any precursor on a layer. Such calculations failed our test of whether they predict a measured selectivity. A kinetic rule, which we fixed beforehand, turned their energies into a call of growth on one surface, on the other, or with no selectivity. It was right for 22 of 50 published cases (44%), where always saying “no selectivity” is right for 25. Of the 25 selective cases it got 6 and had 3 backwards, and it called 9 of the other 25 selective. Where all the functionals agreed it was right for 19 of 38. On 24 further cases it got 11, as does that same guess. This tests the slabs, the energies and that rule together, and says nothing of any one energy's accuracy. The simpler comparisons of rates that are given here weren't tested themselves, and neither they nor the methods' agreement should be read as a forecast of whether or where a film grows. Each surface is one small, ideal patch, which is taken to stay as it is. A rate is that of the most reactive site that was found, however scarce, so a face with few such sites can seem as reactive as one with many. Steps, grain boundaries, dirt, later reactions, the precursor's decomposition in the gas and the growth of nuclei are left out, so a ratio of first steps' rates isn't a film's selectivity."], "members": [{"member": "Hf(MeCp)₂Me(OMe) [methoxo(methyl)bis(methylcyclopentadienyl)hafnium]", "note": "By r²SCAN+rVV10, on nitrided Si the precursor is taken up by reacting (N–H* + Hf(MeCp)₂Me(OMe) → N–Hf(MeCp)₂(OMe)* + CH₄), at about 10^-7 s⁻¹. On SiO₂ the precursor is taken up by reacting (O–H* + Hf(MeCp)₂Me(OMe) → O–Hf(MeCp)₂(OMe)* + CH₄), at about 10^3 s⁻¹. Its calculated uptake is at least tenfold faster on SiO₂ by all 5 methods. Its binding on nitrided Si has these doubts. The bound molecule comes within 2.5 Å of its periodic image, so its energy includes that contact. Its reaction on SiO₂ has these doubts. Another proposed path, which might be lower, came to nothing in DFT.", "rev-vdW-DF2": -10.5, "optB88-vdW": -9.1, "HSE06-D3(BJ)": -9.8, "ωB97M-V": -9.3}, {"member": "Hf(NEtMe)₄ [tetrakis(ethylmethylamido)hafnium]", "note": "By r²SCAN+rVV10, on nitrided Si the precursor is taken up by reacting (N–H* + Hf(NEtMe)₄ → N–Hf(NEtMe)₃* + HNEtMe), at about 10^1 s⁻¹. On SiO₂ the precursor is taken up by reacting (O–H* + Hf(NEtMe)₄ → O–Hf(NEtMe)₃* + HNEtMe, with further changes of bonds), at about 10^4 s⁻¹. On SiO₂ DFT didn't search for a barrier on the way to that path's start, so the rate may be too high. Its calculated uptake is at least tenfold faster on SiO₂ by r²SCAN+rVV10, rev-vdW-DF2, HSE06-D3(BJ) and ωB97M-V, but within tenfold on the two by optB88-vdW. It's over 1 s⁻¹ on both by all 5 methods. Its binding on nitrided Si has these doubts. The bound molecule comes within 3.0 Å of its periodic image, so its energy includes that contact. Its reaction on nitrided Si has these doubts. On its path the molecule comes near its periodic image, so the values include that contact. Its reaction on SiO₂ has these doubts. Bonds other than its own changed too, and the energies include that.", "r²SCAN+rVV10": -2.8, "rev-vdW-DF2": -3.9, "optB88-vdW": -0.8, "HSE06-D3(BJ)": -2.1, "ωB97M-V": -2.2}, {"member": "HfCl₄ [hafnium tetrachloride]", "note": "By r²SCAN+rVV10, on nitrided Si the precursor is taken up by reacting (N–H* + HfCl₄ → N–HfCl₃* + HCl (one of its paths)), at about 10^2 s⁻¹, or at about 10^4 s⁻¹ if the whole molecule, which fills most sites but leaves within a second, is used up at once. On nitrided Si that uptake is an empty site's, but most sites hold the whole molecule, and so react at about 10^1 s⁻¹. On nitrided Si that reaction may have an easier way than the one that is given, so the rate may be too low. On SiO₂ the precursor is taken up by reacting (O–H* + HfCl₄ → O–HfCl₃* + HCl), at about 10^4 s⁻¹. Its calculated uptake is left undecided between the two by r²SCAN+rVV10 and optB88-vdW, but at least tenfold faster on SiO₂ by rev-vdW-DF2, but within tenfold on the two by HSE06-D3(BJ) and ωB97M-V. It's over 1 s⁻¹ on both by all 5 methods. Its reaction on nitrided Si has these doubts. Its saddle is very loose, or another motion's.", "rev-vdW-DF2": -1.8, "HSE06-D3(BJ)": -0.1, "ωB97M-V": 0.0}, {"member": "HfCp(NMe₂)₃ [(cyclopentadienyl)tris(dimethylamido)hafnium]", "note": "By r²SCAN+rVV10, on nitrided Si the precursor is taken up by reacting (N–H* + HfCp(NMe₂)₃ → N–Hf(C₅H₅)(NMe₂)₂* + HNMe₂), at about 10^-3 s⁻¹. On SiO₂ the precursor is taken up by reacting (O–H* + HfCp(NMe₂)₃ → O–Hf(C₅H₅)(NMe₂)₂* + HNMe₂), at about 10^4 s⁻¹. Its calculated uptake is at least tenfold faster on SiO₂ by all 5 methods. Its binding on SiO₂ has these doubts. One of its paths starts from a minimum at about -1.8 eV in r²SCAN+rVV10, which lies below the bound molecule but wasn't counted as whole. A molecule that settles there is held more firmly, and may face higher barriers, than is given.", "r²SCAN+rVV10": -6.8, "rev-vdW-DF2": -8.1, "optB88-vdW": -5.8, "HSE06-D3(BJ)": -6.6, "ωB97M-V": -6.5}, {"member": "Mo(CO)₆ [hexacarbonylmolybdenum]", "note": "By r²SCAN+rVV10, on nitrided Si the precursor is taken up by reacting (Mo(CO)₆ → Mo(CO)₅* + CO), at about 10^-9 s⁻¹. On SiO₂ the precursor is taken up by reacting (Mo(CO)₆ → Mo(CO)₅* + CO), at about 10^-5 s⁻¹. Its calculated uptake is at least tenfold faster on SiO₂ by all 5 methods. It's under 10^-4 s⁻¹ on both by r²SCAN+rVV10 and rev-vdW-DF2.", "r²SCAN+rVV10": -4.4, "rev-vdW-DF2": -3.3, "optB88-vdW": -5.1, "HSE06-D3(BJ)": -5.0, "ωB97M-V": -6.2}, {"member": "MoOCl₄ [tetrachlorooxomolybdenum]", "note": "By r²SCAN+rVV10, on nitrided Si the precursor is taken up by reacting (MoOCl₄ → MoCl₄* + O*), at about 10^4 s⁻¹. On nitrided Si the precursor also reacts and leaves again (Si–H* + MoOCl₄ → Si–Cl* + MoHOCl₃), at about 10^4 s⁻¹, which doesn't deposit its central atom but changes the face. On SiO₂ the precursor is taken up by reacting (O–H* + MoOCl₄ → O–MoOCl₃* + HCl), at about 10^1 s⁻¹. On SiO₂ that reaction may have an easier way than the one that is given, so the rate may be too low. Its calculated uptake is at least tenfold faster on nitrided Si by all 4 methods. It's over 1 s⁻¹ on both by all 4 methods. Its binding on nitrided Si has these doubts. In r²SCAN+rVV10 the bound molecule closes the slab's gap, so part of an electron has probably moved between them, and the binding may depend more than usual on the cell and the functional. D3's coefficients for Mo switch near these structures, by a step of about 0.09 eV for each such atom, so HSE06-D3(BJ)'s values are less sure. Its reaction on nitrided Si has these doubts. Its reaction energy is that of a lower form of the product, to which no way was calculated. Its reaction on SiO₂ has these doubts. Its top is that of an earlier step, on the one way that DFT traced back from its path's start, and another way might be lower.", "r²SCAN+rVV10": 2.7, "rev-vdW-DF2": 3.6, "optB88-vdW": 2.3, "HSE06-D3(BJ)": 2.3}, {"member": "Ru(tmm)(CO)₃ [tricarbonyl(trimethylenemethane)ruthenium]", "note": "By r²SCAN+rVV10, on nitrided Si the precursor is taken up by reacting (Ru(tmm)(CO)₃ → Ru(tmm)(CO)₂* + CO), at under 10^-10 s⁻¹, or at about 10^-7 s⁻¹ if the product of another path (N–H* + Ru(tmm)(CO)₃ → N–Ru(CO)₃(tmm·H)*), which can fall back, is used up at once. On SiO₂ the precursor is taken up by reacting (O–H* + Ru(tmm)(CO)₃ → O–Ru(CO)₃(tmm·H)*), at about 10^-4 s⁻¹. Its calculated uptake is at least tenfold faster on SiO₂ by all 5 methods. Its reaction on SiO₂ has these doubts. Its reaction energy is that of a lower form of the product, to which no way was calculated."}, {"member": "RuCp₂ [bis(cyclopentadienyl)ruthenium]", "note": "By r²SCAN+rVV10, on nitrided Si the precursor is taken up by reacting (N–H* + RuCp₂ → N–Ru(C₅H₅)* + CpH), at under 10^-10 s⁻¹. On nitrided Si part of that reaction's way has no calculated top, so the rate may be too high. On SiO₂ the precursor is taken up by reacting (O–H* + RuCp₂ → O–Ru(C₅H₅)* + CpH), at under 10^-10 s⁻¹. Its calculated uptake is at least tenfold faster on SiO₂ by all 5 methods. It's under 10^-4 s⁻¹ on both by all 5 methods. Its reaction on nitrided Si has these doubts. A stretch of its way has no located saddle, and a higher one may lie there. Its rate, and any one energy for its whole equation, let the by-product leave as the product takes its settled form, which has more bonds to the face. No barrier to that was searched for, so the rate is an upper limit.", "r²SCAN+rVV10": -4.0, "rev-vdW-DF2": -3.5, "optB88-vdW": -4.6, "HSE06-D3(BJ)": -4.9, "ωB97M-V": -8.2}, {"member": "RuO₄ [ruthenium tetroxide]", "note": "By r²SCAN+rVV10, on nitrided Si the precursor is taken up by reacting (Si–H* + RuO₄ → Si–(RuO₄·H)*), at about 10^4 s⁻¹. On SiO₂ the precursor is taken up by reacting (O–H* + RuO₄ → O–RuO₃(OH)*), at under 10^-10 s⁻¹, or at about 10^-6 s⁻¹ if that product, which can fall back, is used up at once. Its calculated uptake is at least tenfold faster on nitrided Si by all 4 methods. Its binding on nitrided Si has these doubts. In r²SCAN+rVV10 both the bound molecule and the face have gained spin, so an electron has probably moved between them, and the binding includes that. The search for poses also met a reacted state (RuO₄ → Ru* + O* + O* + O* + O*) at about -8.2 eV in r²SCAN+rVV10, below the bound molecule and every product on the surface that is given. No path to it is given, so the molecule may be held more firmly than these values and rates suggest. D3's coefficients for Ru switch near these structures, by a step of about 0.11 eV for each such atom, so HSE06-D3(BJ)'s values are less sure. Its reaction on nitrided Si has these doubts. Another proposed path, which might be lower, came to nothing in DFT. A path with a saddle 0.24 eV lower was passed over, for its poorer product or its other stages. Its reaction energy is that of a lower form of the product, to which no way was calculated."}]}, {"quantity": "the precursor's binding energy on the first clean surface less that on the second, in eV, which is negative where the first binds it more strongly", "methods_and_checks": ["Plane-wave PAW DFT, on periodic slabs. Learned potentials quenched any glass and proposed the poses and paths, and r²SCAN+rVV10 refined the lowest, so it gives the structures, bond lengths and charges. The other functionals' energies are single points on those structures, with hybrids only where the slab has a gap. A lower pose or path may exist, and only a few sorts of first reaction were searched. This method's transition states missed our check against measurements: r²SCAN+rVV10 put 18 of 19, mostly of small molecules on silicon and metals, lower against the gas than experiments do, and was off by 0.38 eV on average (76% of their mean size, or 3.7 decades in a rate at 250 °C), and rev-vdW-DF2 by 0.30 eV (59%). A second check judged r²SCAN+rVV10's mean errors by pass marks that we fixed beforehand. Its measurements are mostly of small molecules, and its desorptions mostly of weakly bound ones, near 200 K. The 55 free-energy barriers to desorption from metals were 22% off, mostly too high, which passes, but is no better than guessing one value for all (rev-vdW-DF2 was 30% off, mostly too low, and misses). Without Au and Ag r²SCAN+rVV10's error is 32%, which would miss. The 31 on bare oxides and graphite were 18% off, which passes (rev-vdW-DF2 was 29% off, and misses). The 20 prefactors of desorption were 1.5 decades off, mostly too high, which only just passes, but is no better than guessing one value for all. The 16 free-energy barriers to a first reaction on metals were 26% off, mostly too low, which misses (rev-vdW-DF2 was 26% off, mostly too low, and misses). The 14 free-energy barriers to a layer's decomposition on metals were 51% off, mostly too high, which misses, and is no better than guessing one value for all (rev-vdW-DF2 was 50% off, and misses). The worst was four times too high, in a perfect layer that left its fragments no free site, and 3 more layers gave no value. The 10 chances that a precursor reacts at a collision were 4.2 decades off, too high in 8, which misses, and is no better than guessing one value for all (rev-vdW-DF2 was 4.0 decades off, too high in 8, and misses). About half of those references are our estimates from the dose that saturates a face, whereas the calculation is for its best site. The 12 chances that H₂ or CH₄ reacts at a collision with a metal were 1.6 decades off, too high in 12, which passes (rev-vdW-DF2 was 1.0 decades off, too high in 10, and passes). The 43 full layers' densities were 27% off, which misses. On metals the outcome was right for 42 of 43 molecules that react on heating, and 18 of 27 that leave whole, which misses. Another 5 of its slowest cases hadn't ended. No rate was checked for a precursor of Mo, Ru or Hf, on a native oxide, or for any precursor on a layer. These are calculated steps on ideal slabs, and no forecast of whether or where a film grows, even where the methods agree. A rule that we built on such steps called 22 of 50 published cases of selective deposition rightly (44%), where always saying “no selectivity” gets 25."], "members": [{"member": "Hf(MeCp)₂Me(OMe) [methoxo(methyl)bis(methylcyclopentadienyl)hafnium]", "note": "Its binding on nitrided Si has these doubts. The bound molecule comes within 2.5 Å of its periodic image, so its energy includes that contact.", "r²SCAN+rVV10": 0.72, "rev-vdW-DF2": 0.69, "optB88-vdW": 0.82, "HSE06-D3(BJ)": 0.8, "ωB97M-V": 0.68}, {"member": "Hf(NEtMe)₄ [tetrakis(ethylmethylamido)hafnium]", "note": "Its binding on nitrided Si has these doubts. The bound molecule comes within 3.0 Å of its periodic image, so its energy includes that contact.", "r²SCAN+rVV10": 0.73, "rev-vdW-DF2": 0.67, "optB88-vdW": 0.75, "HSE06-D3(BJ)": 0.68, "ωB97M-V": 0.66}, {"member": "HfCl₄ [hafnium tetrachloride]", "r²SCAN+rVV10": -0.5, "rev-vdW-DF2": -0.57, "optB88-vdW": -0.49, "HSE06-D3(BJ)": -0.64, "ωB97M-V": -0.62}, {"member": "HfCp(NMe₂)₃ [(cyclopentadienyl)tris(dimethylamido)hafnium]", "note": "Its binding on SiO₂ has these doubts. One of its paths starts from a minimum at about -1.8 eV in r²SCAN+rVV10, which lies below the bound molecule but wasn't counted as whole. A molecule that settles there is held more firmly, and may face higher barriers, than is given.", "r²SCAN+rVV10": 0.53, "rev-vdW-DF2": 0.49, "optB88-vdW": 0.59, "HSE06-D3(BJ)": 0.55, "ωB97M-V": 0.45}, {"member": "Mo(CO)₆ [hexacarbonylmolybdenum]", "r²SCAN+rVV10": 0.26, "rev-vdW-DF2": 0.23, "optB88-vdW": 0.34, "HSE06-D3(BJ)": 0.29, "ωB97M-V": 0.19}, {"member": "MoOCl₄ [tetrachlorooxomolybdenum]", "note": "Its binding on nitrided Si has these doubts. In r²SCAN+rVV10 the bound molecule closes the slab's gap, so part of an electron has probably moved between them, and the binding may depend more than usual on the cell and the functional. D3's coefficients for Mo switch near these structures, by a step of about 0.09 eV for each such atom, so HSE06-D3(BJ)'s values are less sure.", "r²SCAN+rVV10": -0.55, "rev-vdW-DF2": -0.55, "optB88-vdW": -0.56, "HSE06-D3(BJ)": -0.74}, {"member": "Ru(tmm)(CO)₃ [tricarbonyl(trimethylenemethane)ruthenium]", "r²SCAN+rVV10": 0.36, "rev-vdW-DF2": 0.26, "optB88-vdW": 0.43, "HSE06-D3(BJ)": 0.35, "ωB97M-V": 0.35}, {"member": "RuCp₂ [bis(cyclopentadienyl)ruthenium]", "r²SCAN+rVV10": 0.36, "rev-vdW-DF2": 0.31, "optB88-vdW": 0.38, "HSE06-D3(BJ)": 0.35, "ωB97M-V": 0.31}, {"member": "RuO₄ [ruthenium tetroxide]", "note": "Its binding on nitrided Si has these doubts. In r²SCAN+rVV10 both the bound molecule and the face have gained spin, so an electron has probably moved between them, and the binding includes that. The search for poses also met a reacted state (RuO₄ → Ru* + O* + O* + O* + O*) at about -8.2 eV in r²SCAN+rVV10, below the bound molecule and every product on the surface that is given. No path to it is given, so the molecule may be held more firmly than these values and rates suggest. D3's coefficients for Ru switch near these structures, by a step of about 0.11 eV for each such atom, so HSE06-D3(BJ)'s values are less sure.", "r²SCAN+rVV10": -0.06, "rev-vdW-DF2": -0.18, "optB88-vdW": -0.09, "HSE06-D3(BJ)": 0.07}], "agreement": {"margin": 0.05, "all methods": {"on_each_member's_sign": {"agree": 8, "disagree": 1}, "on_each_pair's_order": {"agree": 31, "disagree": 0, "too_close_to_tell": 5}}, "rev-vdW-DF2 against r²SCAN+rVV10": {"on_each_member's_sign": {"agree": 9, "disagree": 0}, "on_each_pair's_order": {"agree": 32, "disagree": 0, "too_close_to_tell": 4}, "mean_difference": -0.0556, "mean_absolute_difference_as_percent_of_the_mean_size": 12.3, "mean_absolute_difference_in_changes_between_members_as_percent_of_their_mean_size": 7.9}, "optB88-vdW against r²SCAN+rVV10": {"on_each_member's_sign": {"agree": 9, "disagree": 0}, "on_each_pair's_order": {"agree": 32, "disagree": 0, "too_close_to_tell": 4}, "mean_difference": 0.0356, "mean_absolute_difference_as_percent_of_the_mean_size": 9.8, "mean_absolute_difference_in_changes_between_members_as_percent_of_their_mean_size": 9.4}, "HSE06-D3(BJ) against r²SCAN+rVV10": {"on_each_member's_sign": {"agree": 8, "disagree": 1}, "on_each_pair's_order": {"agree": 33, "disagree": 0, "too_close_to_tell": 3}, "mean_difference": -0.0156, "mean_absolute_difference_as_percent_of_the_mean_size": 16.2, "mean_absolute_difference_in_changes_between_members_as_percent_of_their_mean_size": 21.2}, "ωB97M-V against r²SCAN+rVV10": {"on_each_member's_sign": {"agree": 7, "disagree": 0}, "on_each_pair's_order": {"agree": 19, "disagree": 0, "too_close_to_tell": 2}, "mean_difference": -0.0629, "mean_absolute_difference_as_percent_of_the_mean_size": 12.7, "mean_absolute_difference_in_changes_between_members_as_percent_of_their_mean_size": 9.0}}}]}